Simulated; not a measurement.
{"film": "amorphous Ga–Zn oxide (Ga:Zn = 1:2)", "defect": "one added H", "method": "Plane-wave PAW DFT in VASP 6.6.1, with the potentials In_d, Ga_d_GW, Zn, O and H, at 450 eV, in a periodic amorphous cell of about 72 metal atoms, made self-consistent at the one k-point (¼, ¼, ¼). Each run begins with a rough one in PBEsol, which in a charged cell gives a BRMIX warning, as it starts from neutral atoms. Every run is a single point at a structure that r²SCAN relaxed in our DFT code, in a cell that a learned potential had quenched. A defect's structure is a minimum from a search about one site. It needn't be the lowest there, nor its charge the stable one. The cell has one defect for about 100 O, and a uniform background cancels any charge. Its O are matched to the perfect film's by the least movement, which also names any vacant site, and a distance from the defect is from the nearest of that site and its H. r²SCAN and LAK are meta-GGAs, and HSE06 is a screened hybrid. A hyperfine coupling, as ESR or ENDOR sees it, is between the cell's one unpaired electron and a nucleus, with the atoms at rest, scalar relativity and no spin–orbit coupling. It has an isotropic (Fermi contact) part and a dipolar one, and its principal values include both. The core's polarisation is included for O, and left out for the metals. The nuclear g-factors are 5.586 for ¹H, −0.758 for ¹⁷O, 1.231 for ¹¹⁵In, 1.344 for ⁶⁹Ga and 0.350 for ⁶⁷Zn, from PySCF's table. An atom's spin is that within its own sphere, so the atoms' spins add up to less than one, and H's small sphere holds only about 37% of a neutral H atom's. The spread is the share of the atoms over which the spin lies, by the participation ratio of their spins' sizes. The pattern's standard deviation is that in field of all the ESR lines together, resolved splittings included, from the couplings of all the cell's In, Ga and H, taken as those isotopes, over all directions, at a g of 2 and in a much greater field. It isn't one line's width, and where one nucleus gives most of it, ESR may see separate lines. In, Ga and Zn count as bonded to O within 2.65, 2.35 and 2.5 Å, and to H within 2.45, 2.2 and 2.25, and H to O within 1.3.", "film's_making": "The film is modelled by 7 cubic, periodic and stoichiometric cells of 156 atoms, with no surface and no hydrogen of their own. A learned potential cooled each from a melt, at 30 K/ps from 1,900 to 700 K, at no pressure. Most compositions were cooled more slowly, but those like this one then tend to crystallise. 1 more of this film's cells was dropped for beginning to crystallise. r²SCAN relaxed the cells to zero pressure, though a cube keeps a shear stress of about 1 GPa, and aged them: it put a vacancy (neutral, and +2) or a proton at each O, or a hydride beside each metal atom, relaxed, undid that and relaxed again, and kept any form that was over 0.04 eV lower with no O–O or metal–metal bond. A wider search can still find lower ones. A sputtered or ALD film isn't made so, and its structure may differ.", "known_errors": "Such a form is almost never the stable one, and many sites have none. Of about 2,100, 99% lay over the mean of the two neighbouring charges in HSE06, and a neutral H atom by 1.7 to 3.2 eV. In eight small radicals in r²SCAN, each element's largest principal values were on average within 3% of those of PySCF with all electrons. In another, whose spin lies in a p orbital of O, r²SCAN's isotropic part there was 50% too large, and HSE06's 4%. At a Zn with spin in its d shell, the core's term that is left out can exceed the isotropic coupling. In six defects' cells in r²SCAN, four k-points moved the largest isotropic coupling by at most 3%, though in three the gap closed, so a larger cell, which wasn't tried, might not hold the electron so. LAK's and HSE06's values are at r²SCAN's structure, and would differ at their own. No second code has repeated a film.", "lab_check": "Against the largest principal values at ten nuclei, of interstitial Zn in ZnSe, H in CaF₂, muonium in MgO and the radicals ZnH, GaO and InO, HSE06's median miss was 5%, with eight within 30%, which passes our bars of 15% and three quarters. r²SCAN's was 5%, and LAK's 6%. But the only Ga and In among them, in GaO and InO, were 46 and 68% too small in HSE06, 30 and 44% in r²SCAN, and 10 and 12% in LAK. We found no measured coupling of a vacancy, or in a film.", "series": "Hyperfine couplings: added H atoms in amorphous Ga–Zn oxide (Ga:Zn = 1:2)", "cell": {"name": "cell 1, site 117", "atoms_with_no_defect": "Ga24 Zn48 O84", "side_Å": 12.56, "film's_density_g/cm³": 5.14}, "charge": "0", "hydrogen_is": "H on metal", "atoms_within_4_Å_of_the_defect_or_described_below,_by_their_numbers_in_this_cell,_xyz_in_Å": "H 156: 0.00 0.00 0.00; Zn 55: 0.41 -1.67 0.09; Zn 70: -1.35 1.33 0.31; O 89: -1.02 -1.83 -1.34; O 88: 1.51 -1.19 1.61; O 125: -1.14 0.71 2.23; O 76: -2.41 0.37 -1.03; O 105: -0.17 2.78 0.47; Zn 68: -1.28 -0.11 -2.61; Zn 51: 0.60 -0.14 2.90; Ga 14: -2.68 -1.45 -0.57; O 118: 1.84 1.82 -1.82; Ga 9: 2.97 -0.16 1.21; O 117: 1.91 -2.61 -0.87; O 136: 2.26 1.38 2.11; Ga 7: -2.04 -0.86 2.62; O 85: 3.38 -0.24 -0.60; Ga 1: 1.15 2.79 1.70; O 127: -2.88 -1.69 1.21; O 99: -0.02 -3.53 0.91; O 109: 0.15 -0.04 -3.90; O 144: -3.07 2.40 0.73; O 106: -0.73 -1.84 3.44", "electrons": "one fewer than O²⁻, OH⁻, H⁻ and H₂ need, as with a neutral H atom or a hole on O", "energy_over_the_mean_of_the_two_neighbouring_charges'_forms_(at_−1,_the_one_that_was_searched_as_H⁻_on_metal)_in_HSE06_in_dft,_which_is_positive_if_this_form_is_never_the_stable_one_eV": 2.26, "spin's_spread": {"r²SCAN": 0.053, "LAK": 0.054, "HSE06": 0.04}, "atom_with_the_most_spin_in_its_sphere": {"r²SCAN": "H 156", "LAK": "H 156", "HSE06": "H 156"}, "nuclei,_which_are_any_H_and_the_atoms_with_the_most_spin_or_contact_density": [{"nucleus": "¹H of atom 156", "neighbours_(and_how_many_O_each_metal_has)": "Zn at 1.73 Å (4 O), Zn at 1.92 Å (4 O); nearest O at 2.49 and 2.51 Å", "spin_in_s,_p_and_d": {"r²SCAN": "0.173 0.000 0.000", "LAK": "0.170 0.000 0.000", "HSE06": "0.214 0.000 0.000"}, "isotropic_coupling_MHz": {"HSE06": 812}, "principal_values_MHz": {"HSE06": [810, 812, 813]}}, {"nucleus": "¹⁷O of atom 88", "neighbours_(and_how_many_O_each_metal_has)": "Ga at 1.83 Å (4 O), Zn at 1.90 Å (5 O), Zn at 1.94 Å (4 O)", "from_the_defect_Å": 2.51, "in_the_perfect_film": "Ga at 1.81 Å (4 O), Zn at 1.87 Å (4 O), Zn at 1.88 Å (5 O)", "moved_from_there_Å": 0.24, "spin_in_s,_p_and_d": {"r²SCAN": "0.005 0.157 0.000", "LAK": "0.005 0.161 0.000", "HSE06": "0.005 0.174 0.000"}, "isotropic_coupling_MHz": {"HSE06": -31}, "principal_values_MHz": {"HSE06": [3, 3, -98]}}, {"nucleus": "¹⁷O of atom 89", "neighbours_(and_how_many_O_each_metal_has)": "Ga at 1.87 Å (4 O), Zn at 1.98 Å (4 O), Zn at 2.03 Å (4 O), Zn at 2.15 Å (4 O)", "from_the_defect_Å": 2.49, "in_the_perfect_film": "Ga at 1.87 Å (4 O), Zn at 1.97 Å (4 O), Zn at 2.00 Å (4 O), Zn at 2.17 Å (4 O)", "moved_from_there_Å": 0.09, "spin_in_s,_p_and_d": {"r²SCAN": "0.005 0.092 0.000", "LAK": "0.005 0.095 0.000", "HSE06": "0.005 0.094 0.000"}, "isotropic_coupling_MHz": {"HSE06": -38.5}, "principal_values_MHz": {"HSE06": [-20.0, -20.5, -75.0]}}, {"nucleus": "⁶⁷Zn of atom 55", "neighbours": "O at 1.94, 2.01, 2.03 and 2.08 Å; H at 1.73 Å; nearest metal Ga at 2.72 Å", "from_the_defect_Å": 1.73, "in_the_perfect_film": "O at 1.87, 1.97, 2.00 and 2.05 Å; nearest metal Ga at 2.65 Å", "moved_from_there_Å": 0.16, "spin_in_s,_p_and_d": {"r²SCAN": "-0.011 0.001 0.091", "LAK": "-0.012 -0.001 0.096", "HSE06": "-0.013 0.002 0.084"}, "isotropic_coupling_MHz": {"HSE06": -62.4}, "principal_values_MHz": {"HSE06": [-49.8, -55.5, -82.1]}}, {"nucleus": "⁶⁷Zn of atom 70", "neighbours": "O at 1.88, 1.95, 2.03 and 2.07 Å; H at 1.92 Å; nearest metal Zn at 2.81 Å", "from_the_defect_Å": 1.92, "in_the_perfect_film": "O at 1.88, 1.95, 1.99 and 2.01 Å; nearest metal Zn at 2.77 Å", "moved_from_there_Å": 0.19, "spin_in_s,_p_and_d": {"r²SCAN": "-0.007 0.000 0.054", "LAK": "-0.008 -0.001 0.056", "HSE06": "-0.008 0.002 0.044"}, "isotropic_coupling_MHz": {"HSE06": -35.4}, "principal_values_MHz": {"HSE06": [-23.5, -37.7, -44.9]}}, {"nucleus": "⁶⁹Ga of atom 9", "neighbours": "O at 1.81, 1.83, 1.86 and 1.91 Å; nearest metal Zn at 2.91 Å", "from_the_defect_Å": 3.21, "in_the_perfect_film": "O at 1.81, 1.82, 1.87 and 1.92 Å; nearest metal Zn at 2.93 Å", "moved_from_there_Å": 0.04, "spin_in_s,_p_and_d": {"r²SCAN": "-0.002 -0.002 0.002", "LAK": "-0.002 -0.002 0.002", "HSE06": "-0.002 -0.002 0.002"}, "isotropic_coupling_MHz": {"HSE06": -33.5}, "principal_values_MHz": {"HSE06": [-31.8, -34.1, -34.7]}}, {"nucleus": "⁶⁷Zn of atom 51", "neighbours": "O at 1.89, 1.90, 2.06, 2.22 and 2.39 Å; nearest metal Ga at 2.75 Å", "from_the_defect_Å": 2.97, "in_the_perfect_film": "O at 1.88, 1.88, 2.07, 2.20 and 2.42 Å; nearest metal Ga at 2.74 Å", "moved_from_there_Å": 0.03, "spin_in_s,_p_and_d": {"r²SCAN": "-0.002 -0.002 0.007", "LAK": "-0.003 -0.002 0.007", "HSE06": "-0.002 -0.002 0.004"}, "isotropic_coupling_MHz": {"HSE06": -8.9}, "principal_values_MHz": {"HSE06": [-8.3, -8.6, -9.9]}}], "ESR_pattern's_standard_deviation_mT": {"whole": {"r²SCAN": 12.1, "LAK": 11.8, "HSE06": 14.6}, "without_the_nucleus_that_adds_most": {"r²SCAN": 1.6, "LAK": 2.0, "HSE06": 1.5}}, "run_times": ["r²SCAN single point with spin, and hyperfine couplings, in VASP (157 atoms): 935 s on 16 vCPUs (AMD EPYC).", "LAK single point with spin, and hyperfine couplings, in VASP (157 atoms): 1,013 s on 16 vCPUs (Intel Xeon).", "HSE06 single point with spin, and hyperfine couplings, in VASP (157 atoms): 3,135 s on 32 vCPUs (Intel Xeon)."]}